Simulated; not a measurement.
{"formula": "CaLa2Cu4Si4", "space_group": "Immm", "property": "electric field gradients and quadrupole couplings", "method": {"name": "r²SCAN", "program": "dft", "known_error": "In our tests on 74 crystals, 83 quadrupole couplings of various elements lay typically 10% from the measured ones, and within 25% four times in five, though small ones can be far off."}, "notes": ["The gradients are for atoms at rest. Vzz is the tensor's principal value of largest size. A coupling is the size of eQVzz/h, for the isotope's tabulated quadrupole moment Q (Stone, IAEA, INDC(NDS)-0833, 2021). A site's number counts its element's sites in the structure's order."], "caution": "Some of these results are doubtful; see the notes after them.", "values": {"sites": {"Ca": {"Vzz_1e21_V_per_m2": 0.68, "asymmetry": 0.05, "isotope": "43Ca", "quadrupole_coupling_size_MHz": 0.675, "highest_NQR_line_MHz": 0.145}, "La": {"Vzz_1e21_V_per_m2": -5.26, "asymmetry": 0.03, "isotope": "139La", "quadrupole_coupling_size_MHz": 26.2, "highest_NQR_line_MHz": 5.62}, "Cu1": {"Vzz_1e21_V_per_m2": -1.07, "asymmetry": 0.04, "Vzz_axis": "along c", "isotope": "63Cu", "quadrupole_coupling_size_MHz": 5.69, "highest_NQR_line_MHz": 2.84}, "Cu2": {"Vzz_1e21_V_per_m2": 6.49, "asymmetry": 0.18, "Vzz_axis": "along b", "isotope": "63Cu", "quadrupole_coupling_size_MHz": 34.5, "highest_NQR_line_MHz": 17.4}, "Si1": {"Vzz_1e21_V_per_m2": -0.98, "asymmetry": 0.79}, "Si2": {"Vzz_1e21_V_per_m2": 0.66, "asymmetry": 0.55}}}, "structure": {"cell": {"a": 4.144, "b": 4.237, "c": 23.854}, "sites": [["Ca", "2a", 0, 0, 0], ["La", "4j", 0.5, 0, 0.1512], ["Cu", "4i", 0, 0, 0.2497], ["Cu", "4j", 0.5, 0, 0.4038], ["Si", "4i", 0, 0, 0.4504], ["Si", "4j", 0.5, 0, 0.3027]], "relaxed_in": "r²SCAN", "starting_structure": "a calculated one from the Open Quantum Materials Database"}, "ground_state": {"method": "r²SCAN", "program": "dft", "energy_above_hull_meV_per_atom": 11, "magnetic_order": "none"}, "notes_on_the_results": {"notes": ["By Löwdin's projections, Cu1's d orbitals hold 9.67 electrons, and dxy + dx²−y² − (dxz + dyz)/2 − dz² is +0.01, with z along the axis of Vzz; Cu2's d orbitals hold 9.69 electrons, and dxy + dx²−y² − (dxz + dyz)/2 − dz² is −0.05, with z along the axis of Vzz. These counts move charge from anions to cations, so they compare only between sites with like neighbours, and to about 0.03 electron. A positive imbalance makes Vzz more positive, but uneven p orbitals, which aren't counted, often outweigh it.", "At Ca, La, Si1 and Si2, a coarser mesh of k-points may change the gradient by up to a quarter, or by 0.04 × 10²¹ V/m² where it is small."]}, "run_times": {"this_property": ["r²SCAN single point with electric field gradients, 2 runs (11 atoms): 11 s (480 k-points) and 20 s (880 k-points) on 16 vCPUs (AMD EPYC).", "r²SCAN single point (11 atoms, 480 k-points): 13 s on 16 vCPUs (AMD EPYC).", "Together these used 12 vCPU-minutes."]}}